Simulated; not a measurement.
{"formula": "Y3RhAu2In3", "space_group": "P-62m", "property": "plasma frequency and Fermi velocity", "method": {"name": "r²SCAN", "program": "The DFT code and BoltzTraP2 26.3.1", "known_error": "In our tests on 28 metals, its plasma frequencies missed the measured ones by 13% in the median and were mostly too high, most of all in the magnets Fe and FeSn, at 1.7 and 2.6 times the measured."}, "notes": ["BoltzTraP2 interpolated the bands from 108 irreducible k-points. The sums over the Fermi surface are at 300 K, without spin–orbit coupling. The plasma frequency is Drude's, unscreened. All electrons are taken to have one mean free path λ, which isn't calculated. Correlations that make electrons heavier are left out."], "structure": {"cell": {"a": 7.698, "c": 3.895}, "sites": [["Y", "3f", 0.4018, 0, 0], ["Rh", "1a", 0, 0, 0], ["Au", "2d", "1/3", "2/3", 0.5], ["In", "3g", 0.7478, 0, 0.5]], "relaxed_in": "r²SCAN", "starting_structure": "a calculated one from the Open Quantum Materials Database"}, "values": {"plasma_frequency_eV": 3.74, "rms_fermi_velocity_1e5_m_per_s": 4.72, "resistivity_times_mean_free_path_1e-16_ohm_m2": 17.5, "lowest_plasma_frequency_eV": 2.79, "highest_plasma_frequency_eV": 5.14, "resistivity_times_mean_free_path_along_best_axis_1e-16_ohm_m2": 8.84, "resistivity_times_mean_free_path_along_worst_axis_1e-16_ohm_m2": 34.3}, "ground_state": {"method": "r²SCAN", "program": "dft", "energy_above_hull_meV_per_atom": 0, "magnetic_order": "none"}, "notes_on_the_results": {"notes": ["The plasma frequency is 2.79 eV in the ab plane and 5.14 along c, with a root mean square of 3.74. On their own k-mesh, these sums have 0.53 states per eV and atom at the Fermi level.", "The resistivity times λ is 34.3 × 10⁻¹⁶ Ω m² in the ab plane and 8.84 along c, with a harmonic mean of 17.5."]}, "run_times": {"this_property": ["r²SCAN single point with band energies, 2 runs (9 atoms, 250 k-points): 29 s (bands at 49 k-points) and 36 s (bands at 108 k-points) on 4 vCPUs (AMD EPYC).", "r²SCAN single point with band energies (9 atoms, 250 k-points, bands at 320 k-points): 22 s on 16 vCPUs (AMD EPYC).", "BoltzTraP2, band interpolation and Boltzmann transport, 2 runs (9 atoms, 6 bands): 8 s (49 irreducible k-points) and 8 s (108 irreducible k-points) on 4 vCPUs (AMD EPYC).", "Together these used 11 vCPU-minutes."]}}